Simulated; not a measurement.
{"formula": "NiPdGa", "space_group": "Cm", "property": "optical response and colour of a metal", "method": {"name": "r²SCAN", "program": "dft", "known_error": "In our tests on 21 metals, its reflectance near 633 nm missed the measured one by 4 percentage points in the median, but by 19 to 28 in copper, TiN and AuAl₂, and in an earlier test by 38 in VN."}, "notes": ["The spectrum is that of independent particles, without local fields or spin–orbit coupling. The free electrons' damping isn't calculated, but taken as 0.1 eV. The transitions between bands are smeared by 0.1 eV, and their lifetimes, which would smooth peaks and dips, are left out.", "A reflectance is a flat surface's at normal incidence, and the colour is that of its mirror reflection in daylight. They and ε are means over polarisations. The film is free-standing and has that mean ε, and the sunlight is AM1.5G. The sphere is far smaller than the wavelength, and a value for a range is a mean over photon energy.", "The lowest plasmon is taken as the first energy at which ε₁ rises through zero with an ε₂ under 2, or under 5 if that zero is sharp. The strongest peak of energy loss can lie far higher. Over 8 eV ε₁ often grazes zero, so the plasmon can be many eV wide, and another zero could have counted. Its energy hasn't been tested against measurement."], "structure": {"cell": {"a": 8.023, "b": 3.8, "c": 5.285, "beta": 102.69}, "sites": [["Ni", "2a", 0, 0, 0], ["Ni", "2a", 0.3178, 0, 0.1577], ["Pd", "2a", 0.3459, 0, 0.6791], ["Pd", "2a", 0.6432, 0, 0.3562], ["Ga", "2a", 0.6775, 0, 0.8825], ["Ga", "2a", 0.9694, 0, 0.4568]], "relaxed_in": "r²SCAN", "starting_structure": "a calculated one from the Alexandria database"}, "values": {"unscreened_plasma_energy_of_free_electrons_eV": 4.95, "least_unscreened_plasma_energy_over_polarisations_eV": 3.36, "polarisation_of_plasmon_and_onset": "in the direction in which the crystal conducts best", "lowest_plasmon_eV": 15.53, "interband_onset_eV": null, "reflectance_percent": {"450 nm": 52, "550 nm": 58, "633 nm": 62, "650 nm": 62}, "permittivity_at_633_nm": {"ε1": -7.4, "ε2": 21}, "interband_ε2": {"0.5 eV": 42, "0.75 eV": 35, "1 eV": 34, "1.25 eV": 34, "1.5 eV": 30, "2 eV": 20, "3 eV": 10, "5 eV": 7.5}, "plasmonic_quality_−ε1/ε2_at_633_nm": 0.36, "colour_CIELAB": {"L*": 81, "a*": 1, "b*": 6, "C*": 6}, "sunlight_absorbed_by_an_opaque_piece_percent": 38, "daylight_through_a_10_nm_film_percent": 26, "width_of_hyperbolic_range_eV": 0.0, "absorption_of_a_small_sphere_in_water_um2_per_um3": {"400 to 700 nm": 19, "700 to 1350 nm": 4.5}, "mean_interband_ε2_from_800_to_2500_nm": 34}, "ground_state": {"method": "r²SCAN", "program": "dft", "energy_above_hull_meV_per_atom": 63, "magnetic_order": "none"}, "notes_on_the_results": {"notes": ["The free electrons' plasma energy is 4.95 eV (6.3 at 10° from a, 4.8 along b and 3.4 at 23° from c). The plasmon is given for light polarised in the direction in which the crystal conducts best. That polarisation's ε₁ first rises through zero at 11.72 eV, but with an ε₂ of 2.2 that is too damped to count as a plasmon. With such a loss a zero counts only if its width is under a fifth of its energy, and this one's width is 9.70 eV. The lowest zero that is sharp, or has little loss, is the plasmon at 15.53 eV.", "For light polarised in the direction in which the crystal conducts best, the ε₂ of the transitions between bands is already over 1 at 0.3 eV, the lowest energy that is looked at, so no onset is given. A clear window, in which it stays under 1 just above the plasmon, is looked for only where the plasmon lies under 5 eV.", "At 633 nm, depending on the polarisation, the reflectance runs from 60 to 65%, a contrast of 5 points.", "The absorption of a small sphere of it in water has no strong, clear peak between 0.5 and 5 eV, but rises to 55 μm² per μm³ by 5 eV. The sphere's plasmon needs ε₁ near −3.5 and a small ε₂.", "From 3.71 eV to 5.91 eV, ε₁ is negative for one polarisation and positive for another, and that is the widest of several such stretches. But to count as hyperbolic it has to be larger in size than ε₂ in both, and no such range is 0.05 eV wide. Within that stretch it comes nearest at 5.62 eV, where ε is −1.2 + 6.4i at 32° from a and 1.4 + 7.9i at 45° from c.", "The remaining notes are on the crystal's structure and ground state.", "Another structure of this formula, one from OQMD in space group Pnma, lies 20 meV per atom below the crystal."]}, "run_times": {"this_property": ["r²SCAN single point with independent-particle optics (6 atoms, 810 k-points, 97 bands, k·p interpolation between the k-points): 3.1 min on 4 vCPUs (Intel Xeon)."]}}